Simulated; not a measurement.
{"formula": "BaSrGe", "space_group": "Pnma", "property": "effective masses", "method": {"name": "r²SCAN without spin–orbit coupling or phonons, as the bare bands' conductivity masses, averaged over each edge's carriers at 300 K", "program": "The DFT code and BoltzTraP2 26.3.1"}, "notes": ["A carrier's mass is the harmonic mean over directions.", "The distance to the next band is the least at one k-point, among the states within 0.1 eV of the edge."], "caution": "Some of these results are doubtful; see the notes after them.", "structure": {"cell": {"a": 8.626, "b": 5.272, "c": 9.626}, "sites": [["Ba", "4c", 0.0257, 0.25, 0.1753], ["Sr", "4c", 0.1447, 0.25, 0.5796], ["Ge", "4c", 0.2671, 0.25, 0.8978]], "relaxed_in": "r²SCAN", "starting_structure": "a calculated one from the Open Quantum Materials Database"}, "values": {"electron_mass_mₑ": 0.19, "electron_masses_by_direction_mₑ": {"along b": 0.087, "along a": 0.4, "along c": 0.49}, "electron_density_of_states_mass_mₑ": 0.23, "effective_density_of_conduction_states_at_300_K_per_cm3": 2.7e+18, "conduction_bottom_at": "Γ", "distance_to_the_next_conduction_band_eV": 0.57, "hole_mass_mₑ": 0.26, "hole_masses_by_direction_mₑ": {"along b": 0.1, "along a": 0.94, "along c": 1.4}, "hole_density_of_states_mass_mₑ": 0.47, "effective_density_of_valence_states_at_300_K_per_cm3": 8.1e+18, "valence_top_at": "Γ", "distance_to_the_next_valence_band_eV": 0.21}, "ground_state": {"method": "r²SCAN", "program": "dft", "energy_above_hull_meV_per_atom": 0, "magnetic_order": "none"}, "notes_on_the_results": {"notes": ["The gap of these bands, 0.19 eV, is well under HSE06's with spin–orbit coupling, 0.34, so a light band's mass is probably too light.", "The remaining notes are on the crystal's structure and ground state.", "Learned potentials relaxed some other structures of this formula and put them higher, and DFT didn't calculate them, so one may still be lower.", "In r²SCAN, a gap as narrow as this crystal's is often half the real one, or less."], "on_the_method": {"known_error": "These bands' gap is far from HSE06's, which our tests don't cover, and a light band's mass can then be off by a factor of two or more."}}, "run_times": {"this_property": ["r²SCAN single point with band energies, 6 runs (12 atoms, 54 k-points): from 12 s (bands at 35 k-points) to 23 s (bands at 320 k-points) on 16 vCPUs (AMD EPYC), summing to 99 s.", "BoltzTraP2, band interpolation and Boltzmann transport (12 atoms, 5 bands, 352 irreducible k-points): 12 s on 4 vCPUs (AMD EPYC).", "Together these used 27 vCPU-minutes."]}}